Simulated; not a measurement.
{"formula": "Ca3SbAs", "space_group": "Cmce", "property": "Bader charges", "method": {"name": "r²SCAN+rVV10, with Bader's analysis of the density", "program": "our DFT code", "known_error": "In our tests on over 100 crystals, our DFT code's and VASP's mean charges of an element differed by 0.01 e in the median, and by about 0.3 e at most, in perchlorates, where our DFT code's match a calculation with all the electrons."}, "notes": ["A Bader charge is not an oxidation state: in a salt it's usually smaller, and in an alloy it also counts how the atoms share the space.", "Our own script averages the atoms' charges, and gives any maximum of the density on a bond between two like atoms of a non-metal or metalloid to those atoms.", "The values leave out spin–orbit coupling.", "The remaining notes are on the crystal's structure and ground state.", "The ground state's two gaps alone don't show whether spin–orbit coupling has inverted the bands."], "caution": "The crystal's structure or ground state is in some doubt; see the notes after the results.", "structure": {"cell": {"a": 13.381, "b": 10.853, "c": 8.15}, "sites": [["Ca", "8f", 0, 0.0722, 0.1833], ["Ca", "16g", 0.1495, 0.1713, 0.5919], ["Sb", "8e", 0.25, 0.0847, 0.25], ["As", "8f", 0, 0.1966, 0.8675]], "relaxed_in": "r²SCAN+rVV10", "starting_structure": "a calculated one from the Alexandria database"}, "values": {"mean_charges_e": {"Ca": 1.38, "Sb": -2.06, "As": -2.07}, "mean_basin_volumes_Å3": {"Ca": 16.0, "Sb": 56.0, "As": 43.9}}, "ground_state": {"method": "r²SCAN+rVV10", "program": "our DFT code", "energy_above_hull_meV_per_atom": 94, "magnetic_order": "none"}, "notes_on_the_results": {"notes": ["The remaining notes are on the crystal's structure and ground state.", "Another structure of this formula, one from Alexandria in space group Pmmn, lies 88 meV per atom below the crystal.", "In r²SCAN+rVV10, a gap as narrow as this crystal's is often half the real one, or less."]}, "run_times": {"this_property": ["Our DFT code, r²SCAN+rVV10 single point with Bader charges (20 atoms, 72 k-points): 17 s on 16 vCPUs (AMD EPYC)."]}}